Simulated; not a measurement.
{"material": "β-Al₀.₂₅Ga₁.₇₅O₃/β-Al₀.₇₅Ga₁.₂₅O₃ on β-Ga₂O₃(001)", "family": "junctions of β-Ga₂O₃'s alloys", "design": {"substrate": "beta-Ga2O3", "face": "001", "first": "beta-Al0.25Ga1.75O3", "second": "beta-Al0.75Ga1.25O3"}, "junction": "β-Al₀.₂₅Ga₁.₇₅O₃/β-Al₀.₇₅Ga₁.₂₅O₃ on β-Ga₂O₃(001)", "structure": "β-gallia", "substrate": "β-Ga₂O₃", "face": "(001)", "method": {"program": "dft", "version": "0.2.0 for most permittivities and relaxations of superlattices", "settings": "PAW at 520 eV. Each layer is relaxed in r²SCAN as a strained bulk crystal. Its band edges are those of a dielectric-dependent hybrid, which is PBE0 with its share of exact exchange set once to the inverse of the layer's electronic permittivity in r²SCAN. r²SCAN adds the shifts from a finer k-mesh and from spin–orbit coupling. The potentials at the atoms of an r²SCAN superlattice line up the two layers, whose middles are held while the interfaces relax, and the barriers are the mean of its two interfaces'."}, "check_against_measurements": {"summary": "The barrier for electrons was compared with 10 measured junctions of β-(Al,Ga)₂O₃ on β-Ga₂O₃ (Bhuiyan et al., 2020, 2021 and 2023; Wakabayashi et al., 2018), each a valence offset from photoemission plus measured gaps, with up to 52% Al, which was rounded to eighths. Its mean error was 0.07 eV in a value and 0.12 eV in a change between two junctions, but nine of the ten come from one laboratory and are uncertain by 0.15 to 0.2 eV, and four are on (100), which isn't offered here since its calculated value depends by up to 0.2 eV on where the alloy's cell is cut. The barrier for holes, on which the type of alignment rests, failed its check, and the face's effect, alloys with In or more Al, other substrates and the gaps are unchecked.", "properties": {"barrier for electrons": {"bar": "met", "least_change_taken_as_resolved": "0.2 eV"}}, "failed": {"barrier for holes": "an error in a change of 0.133 eV, against a bar of 0.06 and 0.125 for predicting no change"}}, "warnings": "An alloy is one small ordered cell, the interfaces are undoped, and the atoms don't vibrate. Whether a layer could be grown, or would relax its strain, separate or take another structure, is untested.", "definitions": "The barrier for electrons is the second layer's conduction edge less the first's, and that for holes is the first's valence edge less the second's. Of the four methods, the last is the result, and the only one that the check against measurements speaks of. The substrate only sets the lattice in the plane. Strain is positive under tension, against a lattice that in an alloy is interpolated linearly between calculated ones.", "barriers_from_the_first_layer_into_the_second_eV": {"r²SCAN": {"electrons": 0.397, "holes": -0.078}, "HSE06": {"electrons": 0.374, "holes": -0.066}, "dielectric-dependent hybrid": {"electrons": 0.438, "holes": 0.045}, "that hybrid with spin–orbit coupling": {"electrons": 0.438, "holes": 0.045}}, "calculated_alignment": "between straddling and staggered, as one barrier is under 0.1 eV", "layers": [{"material": "β-Al₀.₂₅Ga₁.₇₅O₃", "is_an_ordered_model_of_an_alloy": true, "strains_along_the_cell_vectors_in_the_plane_percent": [0.46, 0.53], "principal_strains_in_the_plane_percent": [0.46, 0.53], "strain_along_the_growth_percent": -0.31, "mean_bonds_A": {"Al–O": 1.949, "Ga–O": 1.999, "Ga–O in tetrahedra": 1.846}, "electronic_permittivity_r2scan": 3.67, "share_of_exact_exchange": 0.272, "orbitals_of_the_edges_r2scan": {"valence": {"O 2p": 0.985, "Ga 4p": 0.006, "Ga 3d": 0.006}, "conduction": {"O 2s": 0.313, "O 2p": 0.026, "Al 3s": 0.04, "Ga 4s": 0.609, "Ga 4p": 0.011}}, "gap_eV": {"r²SCAN": 3.146, "HSE06": 4.284, "dielectric-dependent hybrid": 5.231, "that hybrid with spin–orbit coupling": 5.231}, "structure_before_relaxing_A": {"symbols": ["O", "O", "O", "O", "O", "O", "O", "O", "O", "O", "O", "O", "Al", "Ga", "Ga", "Ga", "Ga", "Ga", "Ga", "Ga"], "cell": [[12.254, 0.0, 0.0], [0.0, 3.039, 0.0], [-1.379751, 0.0, 5.600458]], "positions": [[1.870137, 0.0, 0.61605], [7.997137, 1.5195, 0.61605], [5.723388, 0.0, 1.439318], [11.850388, 1.5195, 1.439318], [9.531107, 0.0, 2.4474], [3.404107, 1.5195, 2.4474], [1.343142, 0.0, 3.153058], [7.470142, 1.5195, 3.153058], [5.150861, 0.0, 4.16114], [-0.976139, 1.5195, 4.16114], [9.004112, 0.0, 4.984407], [2.877112, 1.5195, 4.984407], [7.654398, 0.0, 1.758544], [1.527398, 1.5195, 1.758544], [3.219851, 0.0, 3.841914], [9.346851, 1.5195, 3.841914], [10.868291, 0.0, 1.148094], [4.741291, 1.5195, 1.148094], [0.005958, 0.0, 4.452364], [6.132958, 1.5195, 4.452364]]}, "structure_after_relaxing_A": {"symbols": ["O", "O", "O", "O", "O", "O", "O", "O", "O", "O", "O", "O", "Al", "Ga", "Ga", "Ga", "Ga", "Ga", "Ga", "Ga"], "cell": [[12.254, 0.0, 0.0], [0.0, 3.039, 0.0], [-1.396486, 0.0, 5.599711]], "positions": [[1.843575, 0.0, 0.601526], [7.944416, 1.5195, 0.662049], [5.793474, 0.0, 1.457774], [11.838712, 1.5195, 1.433347], [9.459689, 0.0, 2.403429], [3.411451, 1.5195, 2.442727], [1.345476, 0.0, 3.159349], [7.452186, 1.5195, 3.119068], [5.154377, -0.0, 4.171498], [-1.017407, 1.5195, 4.142018], [8.970772, 0.0, 4.974599], [2.899218, 1.5195, 5.010889], [7.633197, -0.0, 1.765073], [1.512568, 1.5195, 1.756513], [3.24458, 0.0, 3.853358], [9.325012, 1.5195, 3.817096], [10.842099, -0.0, 1.146138], [4.790543, 1.5195, 1.178612], [-0.018542, 0.0, 4.432052], [6.149741, 1.5195, 4.47]]}}, {"material": "β-Al₀.₇₅Ga₁.₂₅O₃", "is_an_ordered_model_of_an_alloy": true, "strains_along_the_cell_vectors_in_the_plane_percent": [1.39, 1.6], "principal_strains_in_the_plane_percent": [1.39, 1.6], "strain_along_the_growth_percent": -0.91, "mean_bonds_A": {"Al–O": 1.951, "Ga–O": 2.001, "Ga–O in tetrahedra": 1.852}, "electronic_permittivity_r2scan": 3.47, "share_of_exact_exchange": 0.288, "orbitals_of_the_edges_r2scan": {"valence": {"O 2p": 0.985, "Ga 3d": 0.01}, "conduction": {"O 2s": 0.305, "O 2p": 0.051, "Al 3s": 0.136, "Ga 4s": 0.499, "Ga 4p": 0.007}}, "gap_eV": {"r²SCAN": 3.466, "HSE06": 4.593, "dielectric-dependent hybrid": 5.713, "that hybrid with spin–orbit coupling": 5.714}, "structure_before_relaxing_A": {"symbols": ["O", "O", "O", "O", "O", "O", "O", "O", "O", "O", "O", "O", "Al", "Al", "Al", "Ga", "Ga", "Ga", "Ga", "Ga"], "cell": [[12.254, 0.0, 0.0], [0.0, 3.039, 0.0], [-1.366191, 0.0, 5.520521]], "positions": [[1.871629, 0.0, 0.607257], [7.998629, 1.5195, 0.607257], [5.726873, 0.0, 1.418774], [11.853873, 1.5195, 1.418774], [9.537033, 0.0, 2.412468], [3.410033, 1.5195, 2.412468], [1.350777, 0.0, 3.108053], [7.477777, 1.5195, 3.108053], [5.160936, 0.0, 4.101747], [-0.966064, 1.5195, 4.101747], [9.01618, 0.0, 4.913264], [2.88918, 1.5195, 4.913264], [7.658656, 0.0, 1.733444], [1.531656, 1.5195, 1.733444], [3.229153, 0.0, 3.787077], [9.356153, 1.5195, 3.787077], [10.871071, 0.0, 1.131707], [4.744071, 1.5195, 1.131707], [0.016738, 0.0, 4.388814], [6.143738, 1.5195, 4.388814]]}, "structure_after_relaxing_A": {"symbols": ["O", "O", "O", "O", "O", "O", "O", "O", "O", "O", "O", "O", "Al", "Al", "Al", "Ga", "Ga", "Ga", "Ga", "Ga"], "cell": [[12.254, 0.0, 0.0], [0.0, 3.039, 0.0], [-1.423292, 0.0, 5.519195]], "positions": [[1.825313, -0.0, 0.659228], [7.900598, 1.5195, 0.622212], [5.755457, 0.0, 1.426624], [11.926111, 1.5195, 1.457805], [9.458773, -0.0, 2.363012], [3.350921, 1.5195, 2.402538], [1.378149, 0.0, 3.118482], [7.427922, 1.5195, 3.07997], [5.038963, -0.0, 4.065921], [-1.004961, 1.5195, 4.092087], [8.993868, 0.0, 4.934544], [2.890735, 1.5195, 4.872104], [7.610368, -0.0, 1.720552], [1.530767, 1.5195, 1.757327], [3.196679, 0.0, 3.770167], [9.319588, 1.5195, 3.781582], [10.911313, 0.0, 1.178466], [4.745164, 1.5195, 1.137482], [-0.000288, 0.0, 4.392898], [6.051638, 1.5195, 4.358943]]}}], "superlattice": {"thicknesses_A": {"β-Al₀.₂₅Ga₁.₇₅O₃": 14.0, "β-Al₀.₇₅Ga₁.₂₅O₃": 13.8}, "atoms_held": [1, 4, 7, 10, 13, 16, 19, 21, 23, 25, 26, 28, 31, 34, 37, 39, 41, 44, 46, 48, 51, 53, 54, 56, 58, 60, 63, 66, 69, 72, 75, 78, 80, 82, 85, 88, 91, 93, 95, 98], "structure_before_relaxing_A": {"symbols": ["O", "O", "O", "O", "O", "O", "O", "O", "O", "O", "O", "O", "O", "O", "O", "O", "O", "O", "O", "O", "O", "O", "O", "O", "O", "O", "O", "O", "O", "O", "Al", "Al", "Al", "Ga", "Ga", "Ga", "Ga", "Ga", "Ga", "Ga", "Ga", "Ga", "Ga", "Ga", "Ga", "Ga", "Ga", "Ga", "Ga", "Ga", "O", "O", "O", "O", "O", "O", "O", "O", "O", "O", "O", "O", "O", "O", "O", "O", "O", "O", "O", "O", "O", "O", "O", "O", "O", "O", "O", "O", "O", "O", "Al", "Al", "Al", "Al", "Al", "Al", "Al", "Ga", "Ga", "Ga", "Ga", "Ga", "Ga", "Ga", "Ga", "Ga", "Ga", "Ga", "Ga", "Ga"], "cell": [[12.254, 0.0, 0.0], [0.0, 3.039, 0.0], [5.204555, 0.0, 27.797265]], "positions": [[1.843575, 0.0, 0.601526], [12.701089, 0.0, 6.201237], [11.304603, 0.0, 11.800948], [7.944416, 1.5195, 0.662049], [6.54793, 1.5195, 6.26176], [5.151444, 1.5195, 11.861471], [5.793474, 0.0, 1.457774], [4.396988, 0.0, 7.057485], [3.000502, 0.0, 12.657196], [11.838712, 1.5195, 1.433347], [10.442226, 1.5195, 7.033058], [9.04574, 1.5195, 12.632769], [9.459689, 0.0, 2.403429], [8.063203, 0.0, 8.00314], [6.666717, 0.0, 13.602851], [3.411451, 1.5195, 2.442727], [2.014965, 1.5195, 8.042438], [12.872479, 1.5195, 13.642149], [1.345476, 0.0, 3.159349], [12.20299, 0.0, 8.75906], [7.452186, 1.5195, 3.119068], [6.0557, 1.5195, 8.718779], [5.154377, 0.0, 4.171498], [3.757891, 0.0, 9.771209], [11.236593, 1.5195, 4.142018], [9.840107, 1.5195, 9.741729], [8.970772, 0.0, 4.974599], [7.574286, 0.0, 10.57431], [2.899218, 1.5195, 5.010889], [13.756732, 1.5195, 10.6106], [7.633197, 0.0, 1.765073], [6.236711, 0.0, 7.364784], [4.840225, 0.0, 12.964495], [1.512568, 1.5195, 1.756513], [12.370082, 1.5195, 7.356224], [10.973596, 1.5195, 12.955935], [3.24458, 0.0, 3.853358], [1.848094, 0.0, 9.453069], [9.325012, 1.5195, 3.817096], [7.928526, 1.5195, 9.416807], [10.842099, 0.0, 1.146138], [9.445613, 0.0, 6.745849], [8.049127, 0.0, 12.34556], [4.790543, 1.5195, 1.178612], [3.394057, 1.5195, 6.778323], [14.251571, 1.5195, 12.378034], [12.235458, 0.0, 4.432052], [10.838972, 0.0, 10.031763], [6.149741, 1.5195, 4.47], [4.753255, 1.5195, 10.069711], [9.876452, 0.0, 17.418103], [8.45316, 0.0, 22.937298], [3.697737, 1.5195, 17.381087], [14.528445, 1.5195, 22.900282], [13.806596, 0.0, 18.185499], [12.383304, 0.0, 23.704694], [7.72325, 1.5195, 18.21668], [6.299958, 1.5195, 23.735875], [5.255912, 0.0, 19.121887], [16.08662, 0.0, 24.641082], [11.40206, 1.5195, 19.161413], [9.978768, 1.5195, 24.680608], [10.85258, 0.0, 14.358162], [9.429288, 0.0, 19.877357], [8.005996, 0.0, 25.396552], [4.648353, 1.5195, 14.31965], [15.479061, 1.5195, 19.838845], [14.055769, 1.5195, 25.35804], [14.513394, 0.0, 15.305601], [13.090102, 0.0, 20.824796], [11.66681, 0.0, 26.343991], [8.46947, 1.5195, 15.331767], [7.046178, 1.5195, 20.850962], [5.622886, 1.5195, 26.370157], [6.214299, 0.0, 16.174224], [4.791007, 0.0, 21.693419], [15.621715, 0.0, 27.212614], [12.365166, 1.5195, 16.111784], [10.941874, 1.5195, 21.630979], [9.518582, 1.5195, 27.150174], [15.661507, 0.0, 18.479427], [14.238215, 0.0, 23.998622], [9.581906, 1.5195, 18.516202], [8.158614, 1.5195, 24.035397], [12.67111, 0.0, 15.009847], [11.247818, 0.0, 20.529042], [9.824526, 0.0, 26.048237], [6.540019, 1.5195, 15.021262], [5.116727, 1.5195, 20.540457], [15.947435, 1.5195, 26.059652], [6.708452, 0.0, 17.937341], [5.28516, 0.0, 23.456536], [12.796303, 1.5195, 17.896357], [11.373011, 1.5195, 23.415552], [9.474143, 0.0, 15.632578], [8.050851, 0.0, 21.151773], [6.627559, 0.0, 26.670968], [3.272069, 1.5195, 15.598623], [14.102777, 1.5195, 21.117818], [12.679485, 1.5195, 26.637013]]}, "structure_after_relaxing_A": {"symbols": ["O", "O", "O", "O", "O", "O", "O", "O", "O", "O", "O", "O", "O", "O", "O", "O", "O", "O", "O", "O", "O", "O", "O", "O", "O", "O", "O", "O", "O", "O", "Al", "Al", "Al", "Ga", "Ga", "Ga", "Ga", "Ga", "Ga", "Ga", "Ga", "Ga", "Ga", "Ga", "Ga", "Ga", "Ga", "Ga", "Ga", "Ga", "O", "O", "O", "O", "O", "O", "O", "O", "O", "O", "O", "O", "O", "O", "O", "O", "O", "O", "O", "O", "O", "O", "O", "O", "O", "O", "O", "O", "O", "O", "Al", "Al", "Al", "Al", "Al", "Al", "Al", "Ga", "Ga", "Ga", "Ga", "Ga", "Ga", "Ga", "Ga", "Ga", "Ga", "Ga", "Ga", "Ga"], "cell": [[12.254, 0.0, 0.0], [0.0, 3.039, 0.0], [5.204555, 0.0, 27.797265]], "positions": [[1.871246, 0.0, 0.616512], [12.701089, 0.0, 6.201237], [11.30738, 0.0, 11.80244], [7.914397, 1.5195, 0.647616], [6.54793, 1.5195, 6.26176], [5.150684, 1.5195, 11.858236], [5.777317, -0.0, 1.454591], [4.396988, 0.0, 7.057485], [2.994564, 0.0, 12.645394], [11.852206, 1.5195, 1.449551], [10.442226, 1.5195, 7.033058], [9.053527, 1.5195, 12.633124], [9.45159, -0.0, 2.399088], [8.063203, 0.0, 8.00314], [6.661855, -0.0, 13.598585], [3.417873, 1.5195, 2.442515], [2.014965, 1.5195, 8.042438], [12.870359, 1.5195, 13.658662], [1.349906, -0.0, 3.166147], [12.20299, 0.0, 8.75906], [7.448225, 1.5195, 3.114566], [6.0557, 1.5195, 8.718779], [5.156257, -0.0, 4.176268], [3.757891, 0.0, 9.771209], [11.233593, 1.5195, 4.141388], [9.840107, 1.5195, 9.741729], [8.970772, 0.0, 4.974599], [7.577378, 0.0, 10.576369], [2.899218, 1.5195, 5.010889], [13.75119, 1.5195, 10.609112], [7.617517, -0.0, 1.757105], [6.236711, 0.0, 7.364784], [4.835482, 0.0, 12.957159], [1.523711, 1.5195, 1.768518], [12.370082, 1.5195, 7.356224], [10.980043, 1.5195, 12.957343], [3.251264, 0.0, 3.853988], [1.848094, 0.0, 9.453069], [9.318997, 1.5195, 3.815737], [7.928526, 1.5195, 9.416807], [10.854671, -0.0, 1.169175], [9.445613, 0.0, 6.745849], [8.052452, 0.0, 12.347935], [4.777891, 1.5195, 1.151282], [3.394057, 1.5195, 6.778323], [14.237704, 1.5195, 12.378555], [12.235458, 0.0, 4.432052], [10.839511, 0.0, 10.031954], [6.149741, 1.5195, 4.47], [4.752238, 1.5195, 10.067606], [9.8716, -0.0, 17.41647], [8.45316, 0.0, 22.937298], [3.701559, 1.5195, 17.383821], [14.528445, 1.5195, 22.900282], [13.806596, 0.0, 18.185499], [12.380907, -0.0, 23.703512], [7.72325, 1.5195, 18.21668], [6.30188, 1.5195, 23.741238], [5.255912, 0.0, 19.121887], [16.084115, 0.0, 24.637428], [11.40206, 1.5195, 19.161413], [9.983762, 1.5195, 24.686694], [10.852911, -0.0, 14.375324], [9.429288, 0.0, 19.877357], [8.01286, 0.0, 25.396647], [4.644362, 1.5195, 14.314708], [15.479061, 1.5195, 19.838845], [14.048807, 1.5195, 25.354627], [14.524243, 0.0, 15.309124], [13.090102, 0.0, 20.824796], [11.680499, 0.0, 26.358015], [8.465552, 1.5195, 15.317308], [7.046178, 1.5195, 20.850962], [5.608285, 1.5195, 26.369906], [6.215879, 0.0, 16.170393], [4.791007, 0.0, 21.693419], [15.588983, -0.0, 27.198387], [12.370814, 1.5195, 16.113432], [10.941874, 1.5195, 21.630979], [9.542296, 1.5195, 27.163363], [15.661507, 0.0, 18.479427], [14.232841, -0.0, 23.99773], [9.581906, 1.5195, 18.516202], [8.165838, 1.5195, 24.036418], [12.682686, 0.0, 15.01214], [11.247818, 0.0, 20.529042], [9.836628, 0.0, 26.060665], [6.53755, 1.5195, 15.013815], [5.116727, 1.5195, 20.540457], [15.934036, 1.5195, 26.052438], [6.707429, 0.0, 17.935221], [5.28516, 0.0, 23.456536], [12.796955, 1.5195, 17.896957], [11.373011, 1.5195, 23.415552], [9.462006, -0.0, 15.632101], [8.050851, 0.0, 21.151773], [6.617503, 0.0, 26.644915], [3.278239, 1.5195, 15.60136], [14.102777, 1.5195, 21.117818], [12.691935, 1.5195, 26.658541]]}}, "run_times": ["r²SCAN relaxation of a strained layer in the DFT code, 2 runs (20 atoms): 27 to 44 s each on 16 vCPUs (AMD EPYC).", "r²SCAN bands and permittivity of a strained layer in the DFT code, 2 runs (20 atoms): 68 to 83 s each on 16 vCPUs (AMD EPYC).", "r²SCAN, HSE06, dielectric-dependent hybrid and spin–orbit levels of a strained layer in the DFT code, 2 runs (20 atoms): 65 to 134 s each on 16 vCPUs (AMD EPYC, Intel Xeon).", "r²SCAN relaxation of the superlattice (100 atoms): 97 s on 16 vCPUs (AMD EPYC)."]}